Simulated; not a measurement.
{"formula": "PbO2", "space_group": "C2/m", "property": "refractive index and optical absorption", "method": {"name": "r²SCAN by independent particles, moved to HSE06's gap, without excitons, local fields, phonons or spin–orbit coupling", "program": "dft", "known_error": "In our tests on 54 crystals with direct gaps over 1.2 eV, it missed the refractive index measured below the gap by 3% on average, while Abbe numbers were about a quarter too high, and absorption near the edge was often only half the measured."}, "caution": "Some of these results are doubtful; see the notes after them.", "structure": {"cell": {"a": 15.581, "b": 3.396, "c": 5.018, "beta": 95.19}, "sites": [["Pb", "2a", 0, 0, 0], ["Pb", "4i", 0.3413, 0, 0.4544], ["O", "4i", 0.0903, 0, 0.351], ["O", "4i", 0.2335, 0, 0.7183], ["O", "4i", 0.4302, 0, 0.149]], "relaxed_in": "r²SCAN", "starting_structure": "a calculated one from the Open Quantum Materials Database"}, "values": {"refractive_index_at_long_wavelengths": 2.45, "electronic_permittivity": 6.01, "refractive_index_at_589_nm": 2.54, "refractive_index_at_589_nm_by_polarisation": {"nearly perpendicular to the ab plane": 2.34, "at 7° from a": 2.58, "along b": 2.7}, "birefringence_at_long_wavelengths": 0.057, "birefringence_at_589_nm": 0.359, "abbe_number": null, "onset_of_direct_absorption_at_1_per_μm_eV": 1.14, "onset_above_band_gap_eV": 0.39, "onset_of_direct_absorption_at_10_per_μm_eV": 2.39, "direct_absorption_at_589_nm_per_μm": 8.0, "efficiency_of_an_ideal_solar_cell_0.5_μm_thick_by_direct_absorption_percent": 18.6}, "measured": ["Measured on PbO2 (rutile type, P42/mnm): electronic permittivity 6.76 (from n squared).", "Measured on PbO2 (plattnerite, P42/mnm): refractive index 2.3 (at 671 nm, nearly opaque, no birefringence seen).", "Measured on PbO2 (plattnerite, P42/mnm): refractive index 2.3 (in the basal plane).", "Measured on PbO2 (tetragonal, P42/mnm): refractive index 2.229 (293 K).", "Measured on PbO2 (rutile, P42/mnm): refractive index 2.35 (at 589 nm, in the basal plane).", "Measured on PbO2 (plattnerite, rutile type, P42/mnm): refractive index 2.3 (at 589 nm, mean).", "Measured on PbO2 (plattnerite, P42/mnm): size of the birefringence 0.005 (at 589 nm)."], "ground_state": {"method": "r²SCAN", "program": "dft", "energy_above_hull_meV_per_atom": 45, "magnetic_order": "none"}, "notes_on_the_results": {"notes": ["Every transition is moved up by 0.68 eV, which makes the least direct gap 0.84 eV, as in HSE06. The band gap in HSE06 is 0.75 eV, and without phonons nothing is absorbed between the two.", "The transition across r²SCAN's least direct gap, at Γ, is weak: its Kane energy 2|p|²/m is 0.04 eV, as a mean over polarisations. The first transition at that point whose mean Kane energy is 1 eV or more lies 0.76 eV higher.", "Some polarisation reaches 1 per μm at 0.87 eV, and at 1.42 eV all of them do, a spread of 0.55 eV. The first polarisation lies at 25° from c and the last at 6° from a, 76° apart. In between, the strongest absorption falls back to 1.1 per μm, at 1.04 eV.", "Up to 8 eV, the mean ε₂, smoothed by 0.1 eV, has a peak of 4.9 at 4.9 eV.", "Light of 589 nm lies above the direct gap, so the index there is the real part of a complex one, which we haven't tested and which can change fast with the wavelength. The mean index doesn't rise from 656 nm to 486, where it is 2.57 and 2.53, so it has no Abbe number.", "Sunlight (AM1.5G) offers 57.6 mA/cm² above the band gap of 0.75 eV, of which a film 500 nm thick on a mirror, with no reflection at its front, absorbs 43.5 by direct transitions. With only the radiative loss of a perfect absorber with that gap, a film's efficiency would be 18.6%. That is as uncertain as the absorption near the edge.", "The shift exceeds the gap that it corrects, so the strength of the absorption near the edge is uncertain. If p, d or f levels of Pb form a band edge, spin–orbit coupling mixes them, which can brighten a weak or forbidden transition, though not one that parity forbids, and can shrink the spread between polarisations.", "The onsets share the error of HSE06's gap. In our tests on 27 semiconductors to which it gave under 1 eV, HSE06 missed the measured gap by 0.2 eV on average.", "The remaining notes are on the crystal's structure and ground state.", "The crystal's relaxation moved far from the starting structure.", "The crystal lies 45 meV per atom above another structure of this formula, a measured one (COD 9014175) in space group P4_2/mnm.", "In r²SCAN, a gap as narrow as this crystal's is often half the real one, or less."]}, "run_times": {"this_property": ["HSE06 single point with band energies, 2 runs (9 atoms, 120 k-points, bands at 5 k-points): 11 to 14 s each on 16 vCPUs (AMD EPYC).", "r²SCAN single point with independent-particle optics (9 atoms, 540 k-points, 270-point k-mesh for the optics, 68 bands, k·p interpolation between the k-points): 20 s on 16 vCPUs (AMD EPYC).", "r²SCAN single point with independent-particle optics (9 atoms, 540 k-points, 1 k-point for the optics, 12 empty bands): 12 s on 16 vCPUs (AMD EPYC).", "Together these used 15 vCPU-minutes."]}}